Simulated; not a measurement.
{"formula": "CuAlBr3Cl", "space_group": "P1", "property": "Bader charges", "method": {"name": "r²SCAN+rVV10, with Bader's analysis of the density", "program": "our DFT code", "known_error": "In our tests on over 100 crystals, our DFT code's and VASP's mean charges of an element differed by 0.01 e in the median, and by about 0.3 e at most, in perchlorates, where our DFT code's match a calculation with all the electrons."}, "notes": ["A Bader charge is not an oxidation state: in a salt it's usually smaller, and in an alloy it also counts how the atoms share the space.", "Our own script averages the atoms' charges, and gives any maximum of the density on a bond between two like atoms of a non-metal or metalloid to those atoms.", "The remaining notes are on the crystal's structure and ground state.", "r²SCAN binds monovalent Cu in halides too weakly against divalent Cu and the metal, by 0.3 to 0.5 eV for each Cu atom in our tests against measurement. So it makes the real CuCl, CuBr and CuI unstable, and halides with less Cu too stable.", "r²SCAN+rVV10 puts Cu's and Ag's filled d levels too high, so such a compound's gap is typically 1 to 2 eV too narrow, and can close."], "structure": {"cell": {"a": 5.53, "b": 5.552, "c": 6.504, "alpha": 115.27, "beta": 114.69, "gamma": 89.6}, "sites": [["Cu", "1a", 0, 0, 0], ["Al", "1a", 0.2425, 0.7565, 0.5098], ["Br", "1a", 0.3744, 0.3961, 0.2604], ["Br", "1a", 0.6011, 0.1299, 0.7543], ["Br", "1a", 0.8692, 0.8694, 0.2582], ["Cl", "1a", 0.1369, 0.647, 0.748]], "relaxed_in": "r²SCAN+rVV10", "starting_structure": "a calculated one from the Open Quantum Materials Database"}, "values": {"mean_charges_e": {"Cu": 0.57, "Al": 2.38, "Br": -0.72, "Cl": -0.79}, "mean_basin_volumes_Å3": {"Cu": 15.5, "Al": 5.2, "Br": 36.1, "Cl": 31.4}}, "ground_state": {"method": "r²SCAN+rVV10", "program": "our DFT code", "energy_above_hull_meV_per_atom": 14, "magnetic_order": "none"}, "run_times": {"this_property": ["Our DFT code, r²SCAN+rVV10 single point with Bader charges (6 atoms, 294 k-points): 11 s on 16 vCPUs (AMD EPYC)."]}}